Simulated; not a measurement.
{"material": "amorphous Ca₄₀Al₃₈Si₂₂ oxide", "nominal_atomic_percent": {"Al": 15.77, "Ca": 16.6, "O": 58.51, "Si": 9.13}, "how_its_cells_were_made": "The learned potential PET-MAD-S 1.6 cooled 6 melts of about 101 atoms (starting temperature 3800 to 4000 K) at 83 to 88 K/ps, with its pressure corrected to DFT's, to 45% of their starting temperature, and then to 300 K in a few ps. VASP, in r²SCAN+rVV10 without spin, then relaxed each glass's atoms and volume at 0 K. Springs kept the hot anions from pairing. So fast a quench leaves more disorder than a real glass has, and the composition may really crystallise or unmix.", "cell": "Number 5 of 6. One cell's values scatter about the glass's.", "atoms_in_the_cell": {"Al": 16, "Ca": 17, "O": 59, "Si": 9}, "structure": {"method": "A learned potential's quench, last relaxed in r²SCAN+rVV10 by our DFT code.", "cubic_cell_side_angstrom": 10.887, "positions_angstrom": {"Al": [[8.9, 7.17, 2.76], [9.0, 5.07, 0.86], [7.56, 4.92, 3.79], [5.11, 10.36, 8.68], [9.41, 2.08, 0.82], [5.49, 1.75, 3.94], [7.28, 8.86, 0.73], [5.46, 4.19, 5.7], [3.26, 9.01, 3.1], [4.26, 8.45, 10.69], [7.89, 1.2, 9.3], [6.34, 0.66, 0.56], [1.21, 0.68, 0.24], [6.21, 1.18, 6.76], [8.68, 5.78, 8.83], [3.08, 4.68, 1.04]], "Ca": [[1.84, 10.18, 8.7], [7.75, 9.07, 7.79], [9.73, 0.56, 6.4], [6.3, 3.6, 0.86], [5.81, 6.03, 9.76], [3.7, 2.56, 9.26], [1.0, 7.55, 1.08], [10.72, 3.13, 8.9], [4.2, 7.98, 6.1], [9.47, 5.03, 5.99], [0.47, 10.69, 3.14], [3.16, 1.38, 5.44], [5.34, 6.78, 2.57], [1.19, 6.45, 3.99], [0.1, 7.37, 7.9], [0.64, 3.45, 2.44], [7.03, 9.77, 3.91]], "O": [[8.63, 6.21, 4.18], [10.27, 9.74, 8.38], [2.48, 0.32, 1.4], [2.89, 6.08, 5.33], [6.38, 3.0, 6.82], [7.69, 0.59, 7.57], [7.29, 5.19, 7.81], [9.29, 2.69, 2.5], [0.0, 1.25, 1.33], [2.66, 4.66, 10.15], [8.82, 7.41, 8.46], [3.7, 8.38, 1.45], [4.82, 1.6, 0.59], [8.13, 3.48, 4.67], [9.98, 3.68, 0.26], [7.66, 4.87, 2.05], [1.61, 0.36, 6.74], [7.41, 7.83, 2.16], [3.83, 9.88, 9.76], [5.76, 3.64, 9.4], [4.42, 4.79, 6.99], [1.22, 7.03, 9.85], [4.64, 2.98, 4.8], [5.94, 0.59, 5.16], [4.17, 1.05, 3.08], [2.07, 8.68, 6.86], [8.75, 9.33, 10.71], [0.31, 4.41, 4.59], [9.94, 6.38, 1.59], [1.58, 8.51, 3.02], [8.2, 2.86, 8.74], [8.5, 9.12, 5.68], [7.97, 5.45, 10.39], [6.68, 10.27, 1.62], [1.87, 5.49, 1.97], [8.77, 0.8, 4.29], [4.72, 8.48, 3.96], [2.16, 5.77, 7.83], [9.72, 8.6, 3.41], [6.02, 5.33, 4.51], [10.57, 7.24, 5.66], [6.46, 0.12, 9.74], [4.73, 0.97, 7.75], [5.53, 9.12, 7.54], [2.67, 10.14, 4.62], [4.75, 5.19, 1.03], [9.57, 0.83, 9.87], [2.85, 2.95, 1.54], [6.0, 8.14, 10.65], [10.54, 2.71, 6.54], [6.81, 2.11, 2.9], [10.15, 5.11, 8.18], [0.1, 9.79, 5.29], [3.79, 7.03, 9.64], [7.69, 1.79, 0.28], [0.51, 9.95, 10.72], [2.16, 3.57, 6.31], [1.17, 1.96, 4.35], [1.7, 1.5, 9.69]], "Si": [[6.9, 3.67, 8.24], [3.56, 1.49, 1.67], [2.88, 5.06, 6.54], [2.45, 6.12, 9.41], [0.76, 3.11, 5.44], [9.86, 8.54, 5.05], [1.66, 9.88, 5.87], [8.31, 2.2, 3.65], [9.95, 10.08, 9.93]]}}, "density": {"method": "The volume that VASP's r²SCAN+rVV10 gave after the learned potential's quench.", "known_error": "It was 4% from the measured density (root mean square) in 45 oxide glasses and dense films.", "g_per_cm3": 2.97}, "thermal_conductivity": {"method": "Calculated by the harmonic theory of Allen and Feldman, in r²SCAN+rVV10 without spin, by our plane-wave PAW DFT code. That relaxed the cell's atoms again at its volume, to 0.003 eV/Å, and found its force constants by perturbation theory, at 500 eV and Γ. They were interpolated to 4×4×4 wavevectors, with the long-ranged forces of the Born charges. A mode's diffusivity sums its couplings to the others by the heat flux, and we gave that sum's delta function a Gaussian's standard deviation of 1.2 meV, which is four spacings of the lower half of the modes. The modes have Bose–Einstein statistics, and the structure is frozen at every temperature. Anharmonicity, the long free paths of sound waves, any electrons' heat and a film's interfaces are left out.", "known_error": "It usually reads low, and it failed its check on films. For about 55 bulk oxide glasses at room temperature, it gave a median 0.8 of the measured value, and 0.65 to 1.1 for eight in ten. About a quarter of those were measured as diffusivities, which we multiplied by our own heat capacities. For 19 oxide and nitride films the median was 0.8 too, but that range was 0.5 to 1.6, and it predicted the changes between one laboratory's films no better than assuming none. In–Zn and In–Ga–Zn oxides read 0.45 to 0.75, and no oxide of Hf or Zr could be checked. Other temperatures are nearly unchecked, and the cold values can be much lower still, as Si₃N₄'s was at 100 K.", "at_300_k_w_per_m_k": 0.969, "along_x_y_and_z_at_300_k_w_per_m_k": [0.984, 0.915, 1.01], "by_temperature_w_per_m_k": {"100 K": 0.501, "150 K": 0.697, "200 K": 0.824, "250 K": 0.909, "300 K": 0.969, "400 K": 1.05, "500 K": 1.09, "600 K": 1.12}}, "dielectric_response": {"method": "Perturbation theory in r²SCAN+rVV10 by our DFT code, on a shifted 2×2×2 mesh, with the ions' part from the harmonic modes at Γ. One soft mode can dominate that part in a cell.", "known_error": "These weren't themselves checked against measurements. In 356 oxide cells both constants were a median 2% above those of a method in VASP, whose static constant erred by about 25% against measured oxides. That one was 1.6 to 1.8 times too high for five of nine films with much La or Zr, and only 0.4 to 0.6 of the four highest measured constants, those of Nb₂O₅, SrTa₂O₆, LaLuO₃ and a bismuth borate.", "electronic_dielectric_constant": 2.82, "static_dielectric_constant": 10.6, "mean_born_charges_e": {"Al": 2.58, "Ca": 2.37, "O": -1.84, "Si": 3.01}}, "run_times": ["r²SCAN+rVV10 relaxation, perturbation theory with a field and Allen–Feldman sums in our DFT code (101 atoms): 441 s on 16 vCPUs (AMD EPYC)."]}